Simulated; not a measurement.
{"formula": "C6H6CuN2O4", "space_group": "C2/c", "property": "band gap and magnetic moments under pressure", "method": {"name": "r²SCAN+rVV10, from cells of slightly less and more volume with the shape and atoms relaxed, at 0 K", "program": "dft", "known_error": "In our tests of r²SCAN on nine mostly stiff crystals without moments, the gap's dE/d ln V was on average 1.0 eV from the measured one and its dE/dP 7 meV per GPa, though a soft crystal's error per GPa can be many times that, and those tests say nothing of a magnet's slopes."}, "notes": ["The remaining notes are on the crystal's structure and ground state.", "r²SCAN binds monovalent Cu in oxides too weakly against divalent Cu and the metal, by about 0.1 eV for each Cu atom in our test against measurement. So it makes Cu₂O unstable against CuO and Cu, though the real one is stable.", "Without a U, the gap in r²SCAN+rVV10 of a compound with moments on an open d shell can be several times too narrow.", "r²SCAN+rVV10 can choose the wrong magnetic order, or give one to a crystal that really has none."], "caution": "Some of these results are doubtful; see the notes after them.", "structure": {"cell": {"a": 13.921, "b": 7.59, "c": 8.451, "beta": 124.71}, "sites": [["Cu", "4c", 0.25, 0.25, 0], ["C", "4e", 0, 0.1653, 0.25], ["C", "4e", 0, 0.8122, 0.25], ["C", "8f", 0.1024, 0.071, 0.365], ["C", "8f", 0.1649, 0.4603, 0.6595], ["O", "8f", 0.1468, 0.4981, 0.0022], ["O", "8f", 0.2162, 0.3185, 0.7489], ["N", "8f", 0.102, 0.1057, 0.8617], ["H", "4e", 0, 0.3076, 0.25], ["H", "4e", 0, 0.6698, 0.25], ["H", "8f", 0.1363, 0.4509, 0.2282], ["H", "8f", 0.1862, 0.1343, 0.4597]], "relaxed_in": "r²SCAN+rVV10", "starting_structure": "a measured one from the Crystallography Open Database"}, "values": {"gap_slope_with_pressure_meV_per_GPa": -7.9, "gap_slope_with_log_volume_eV": 0.18, "least_direct_gap_slope_with_log_volume_eV": 0.21, "log_moment_slope_with_log_volume": -0.03, "hydrostatic_bulk_modulus_GPa": 23.4}, "ground_state": {"method": "r²SCAN+rVV10", "program": "dft", "energy_above_hull_meV_per_atom": 245, "band_gap_eV": 1.66, "magnetic_order": "antiferromagnetic"}, "notes_on_the_results": {"notes": ["With 2% less and more volume (steps of 0.02 in ln V), and the shape and atoms relaxed, in the same magnetic order, the pressure changes by +0.49 and −0.45 GPa, which is a bulk modulus of 23.4 GPa. Each 1% of volume changes a by 0.90%, b by 0.31% and c by 0.37%, and the angles too.", "The r²SCAN+rVV10 gap changes by −5 meV when squeezed and by +3 meV when stretched, so dE/d ln V is 0.18 eV and dE/dP is −7.9 meV per GPa.", "The least direct gap changes by −5 meV when squeezed and by +3 meV when stretched, so its dE/d ln V is 0.21 eV and its dE/dP is −9.1 meV per GPa.", "The integral of the spin density's size, which is 0.06 μB per atom, changes by +0.05% when squeezed and by −0.07% when stretched, so d ln m/d ln V is −0.03.", "A slope of under 1 eV in the volume is within the method's error, so even its sign is unsure."]}, "run_times": {"this_property": ["r²SCAN+rVV10 relaxation in a fixed cell, 9 runs (76 atoms, 60 k-points, spin-polarised): from 72 s (4 steps) to 2.1 min (8 steps) on 16 vCPUs (AMD EPYC), summing to 15 min.", "r²SCAN+rVV10 single point with band energies, 3 runs (76 atoms, 60 k-points, bands at 22 k-points, spin-polarised): 54 to 74 s each on 16 vCPUs (AMD EPYC), summing to 3.1 min.", "Together these used 4.8 vCPU-hours."]}}